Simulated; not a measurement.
{"formula": "Li2HPO3·H2O", "space_group": "P2_1/c", "property": "Bader charges", "method": {"name": "r²SCAN+rVV10, with Bader's analysis of the density", "program": "our DFT code", "known_error": "In our tests on over 100 crystals, our DFT code's and VASP's mean charges of an element differed by 0.01 e in the median, and by about 0.3 e at most, in perchlorates, where our DFT code's match a calculation with all the electrons."}, "notes": ["Sites are numbered by element in the order of the structure's list, and are given only where an element's atoms differ by 0.05 e or more.", "A Bader charge is not an oxidation state: in a salt it's usually smaller, and in an alloy it also counts how the atoms share the space.", "Our own script averages the atoms' charges, and gives any maximum of the density on a bond between two like atoms of a non-metal or metalloid to those atoms.", "The remaining notes are on the crystal's structure and ground state.", "The gap in r²SCAN+rVV10 is typically 20 to 30% too narrow, by our tests."], "structure": {"cell": {"a": 4.985, "b": 8.975, "c": 16.646, "beta": 93.41}, "sites": [["Li", "4e", 0.1771, 0.1478, 0.0468], ["Li", "4e", 0.1887, 0.6796, 0.6114], ["Li", "4e", 0.3047, 0.6686, 0.9461], ["Li", "4e", 0.3069, 0.1569, 0.4399], ["H", "4e", 0.0755, 0.7358, 0.2511], ["H", "4e", 0.2271, 0.0111, 0.8078], ["H", "4e", 0.2271, 0.0632, 0.288], ["H", "4e", 0.3062, 0.0225, 0.6818], ["H", "4e", 0.2884, 0.0802, 0.1984], ["H", "4e", 0.3886, 0.7341, 0.2426], ["P", "4e", 0.2002, 0.0113, 0.602], ["P", "4e", 0.3023, 0.0019, 0.8905], ["O", "4e", 0.1054, 0.5066, 0.8952], ["O", "4e", 0.18, 0.6394, 0.4222], ["O", "4e", 0.185, 0.1425, 0.9276], ["O", "4e", 0.2238, 0.7112, 0.7281], ["O", "4e", 0.2623, 0.1378, 0.2473], ["O", "4e", 0.3021, 0.1481, 0.5581], ["O", "4e", 0.3106, 0.6331, 0.0671], ["O", "4e", 0.3907, 0.0002, 0.1028]], "relaxed_in": "r²SCAN+rVV10", "starting_structure": "a calculated one from the Materials Project"}, "values": {"mean_charges_e": {"Li": 0.9, "H": 0.21, "P": 3.68, "O": -1.53}, "charges_of_unlike_sites_e": {"H1": 0.62, "H2": -0.6, "H3": 0.61, "H4": -0.6, "H5": 0.62, "H6": 0.62, "O1": -1.61, "O2": -1.61, "O3": -1.63, "O4": -1.28, "O5": -1.24, "O6": -1.63, "O7": -1.63, "O8": -1.6}, "mean_basin_volumes_Å3": {"Li": 3.0, "H": 4.5, "P": 3.6, "O": 17.4}}, "ground_state": {"method": "r²SCAN+rVV10", "program": "our DFT code", "energy_above_hull_meV_per_atom": 18, "magnetic_order": "none"}, "run_times": {"this_property": ["Our DFT code, r²SCAN+rVV10 single point with Bader charges (80 atoms, 60 k-points): 49 s on 16 vCPUs (AMD EPYC)."]}}